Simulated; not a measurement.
{"fragment": "CO", "formula": "CO", "face": "IrSi(011)", "about": "Part of a network of reactions for the thermal atomic layer deposition of IrSi on itself. The slab was cut from the crystal at rev-vdW-DF2's lattice (a = 5.556, b = 3.295, c = 6.265 Å), and is 7.4 Å thick, with its lowest 50% of atoms held and Si outermost. In rev-vdW-DF2 it had the lowest surface energy, by only 1 to 3%, of 38 endings of 9 low-index faces that aren't polar, each in its smallest cell, at chemical potentials midway between those of the film's equilibria with its two neighbouring solids. In rev-vdW-DF2's tests of this slab with Cl, CO and an adatom, a finer k-mesh than the energies' moved an energy of adsorption by up to 0.03 eV (1.6%), and more held layers by 0.07 eV (4.1%), where the percentages are of those energies' mean size.", "method": "Plane-wave PAW DFT. rev-vdW-DF2 made the structures and vibrations, from starts that learned potentials proposed, and r²SCAN+rVV10, optB88-vdW and RPBE are single points on those structures. optB88-vdW is close kin to rev-vdW-DF2, so their agreement shows little, and RPBE has no dispersion, so it binds large fragments too weakly. A star marks what is adsorbed. Each fragment is alone in its cell on a clean face, where a film that grows is crowded and rough. Energies are electronic, with no zero-point energy unless they say so. The slab is Ir48Si48, with its lowest 48 atoms held, in a cell of 1.57 nm² by 22.5 Å, with a dipole correction. Its k-mesh is 2×2 shifted for structures and 2×2 shifted for energies, which are extrapolated from a Gaussian smearing of 0.2 eV. Each energy had a search for lower electronic states. rev-vdW-DF2's also tested for a magnet, and the other methods have spin only where it found one. Free molecules and solids were relaxed in rev-vdW-DF2 too, in cells and meshes of their own, and each method has one cutoff for them and the slab. Atoms count as bonded within 1.22 times the sum of their covalent radii plus 0.1 Å, and hollows of different stacking aren't told apart. Wavenumbers are with the slab held still, so by the reduced mass the stretch of a bond to one of its atoms is too low, by up to about half where that atom is much the lighter.", "search": "The learned potential PET-MAD relaxed 40 starts, which were made by docking it at random sites. It then tried 16 changes to the lowest. Another learned potential relaxed 48 more starts. DFT relaxed 3 of the proposed structures.", "known_errors": ["Against 9 binding energies of H, O and small molecules on Ru, Rh and Ir, derived from measurements, the mean absolute error was 0.33 eV (29% of the mean size) in rev-vdW-DF2, 0.49 (43%) in r²SCAN+rVV10, 0.33 (29%) in optB88-vdW and 0.29 (25%) in RPBE. In rev-vdW-DF2, all of them were too strong. RPBE's error is mostly that of NH₃ and two alkanes, which it binds too weakly or not at all. In rev-vdW-DF2, 7 differences between them of over 0.2 eV (0.61 on average) were 25% off, and 100% had the right sign. So rev-vdW-DF2 missed our pass mark (0.2 eV and 25%, with differences under 50% off and 85% right in sign). Trends between faces are barely tested. No measured case had a halogen, a precursor or a large ligand, or was on Mo or a compound.", "A random 75 early fragments were searched again, about three times as hard and from another seed. In rev-vdW-DF2 that found a state over 0.1 eV lower (3% of a mean formation energy) in 6 of them, by at most 0.8 eV. The larger ones among them had had about 50 to 65 starts on PET-MAD, where later ones have 112."], "adsorption_energy_eV": {"reaction": "CO(g) → CO*", "rev-vdW-DF2": -1.51, "r²SCAN+rVV10": -1.62, "optB88-vdW": -1.44, "RPBE": -1.07, "range": "0.55 eV, 39% of their mean size (0.18 eV without RPBE)", "signs": "agree"}, "formation_energy_eV": {"reaction": "CH4(g) + H2O(g) → CO* + 3 H2(g)", "rev-vdW-DF2": 1.24, "r²SCAN+rVV10": 1.45, "optB88-vdW": 1.19, "RPBE": 1.64, "range": "0.45 eV, 33% of their mean size (0.26 eV without RPBE)", "signs": "agree"}, "desorption": {"about": "Whole, by detailed balance with an ideal gas, assuming that every collision sticks with no barrier, on 15 sites a nm². It may react sooner. The adsorbate's atoms vibrate harmonically on a rigid slab, with imaginary modes and those under 50 cm⁻¹ raised to that, which understates the entropy of what is loosely bound.", "°C": [200, 300, 400], "rev-vdW-DF2_zero_point_change_on_adsorbing_eV": 0.07, "free_energy_of_adsorption_at_10_Pa_eV": {"rev-vdW-DF2": [-0.31, -0.07, 0.17], "r²SCAN+rVV10": [-0.42, -0.18, 0.05], "optB88-vdW": [-0.24, 0.0, 0.24], "RPBE": [0.12, 0.36, 0.6]}, "log10_rate_constant_per_s": {"rev-vdW-DF2": [0.9, 3.5, 5.4], "r²SCAN+rVV10": [-0.3, 2.5, 4.5], "optB88-vdW": [1.6, 4.1, 5.9], "RPBE": [5.5, 7.3, 8.6], "range": [5.8, 4.8, 4.1], "range_without_RPBE": [1.9, 1.6, 1.4]}}, "in_rev-vdW-DF2": {"bonded": "C to 2 Ir", "bonds_to_the_slab_Å": {"C1–Ir(s)": [2.01, 2.07]}, "own_bonds_Å": {"C1–O2": 1.18}, "bader_charge_e": -0.25, "bader_charges_e": {"C1": 0.82, "O2": -1.07}, "work_function_eV": {"clean": 4.95, "with_it": 5.11}, "d_band_centre_of_the_bonded_atoms_when_clean_eV": -2.11, "largest_move_of_a_slab_atom_Å": 0.31, "wavenumbers_cm-1": "69 201 375 399 443 1819", "poses_and_their_eV_above_it_on_the_structures_mesh": [["C to 2 Ir", 0.0], ["C to 1 Ir", 0.07], ["C to 1 Ir", 0.08]], "structure_Å": "C1 0.00 0.00 1.06; O2 0.01 0.01 2.24; Ir(s) 1.14 -0.46 -0.53; Ir(s) -1.39 0.60 -0.34"}, "run_times": ["a search for a fragment's poses with the learned potential PET-MAD (98 atoms): 143 s on 16 vCPUs (AMD EPYC).", "relaxations with a learned potential, and not DFT (98 atoms): 7 s on one shared H100.", "rev-vdW-DF2 relaxation of a slab, 4 runs (96 to 98 atoms): 55 to 288 s each on 16 vCPUs (AMD EPYC, Intel Xeon).", "rev-vdW-DF2 single point on a slab, with a search for lower electronic states, 4 runs (96 to 98 atoms): 24 to 1,001 s each on 16 vCPUs (AMD EPYC, Intel Xeon).", "r²SCAN+rVV10 single point on a slab, with a search for lower electronic states, 2 runs (96 to 98 atoms): 117 to 126 s each on 16 vCPUs (AMD EPYC).", "optB88-vdW single point on a slab, with a search for lower electronic states, 2 runs (96 to 98 atoms): 24 to 59 s each on 16 vCPUs (AMD EPYC, Intel Xeon).", "RPBE single point on a slab, with a search for lower electronic states, 2 runs (96 to 98 atoms): 22 to 113 s each on 16 vCPUs (AMD EPYC, Intel Xeon).", "rev-vdW-DF2 force constants of an adsorbate by finite differences in the DFT code (98 atoms): 429 s on 16 vCPUs (AMD EPYC)."]}